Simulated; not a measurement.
{"formula": "Ba3Si4P6", "space_group": "P2_1/m", "property": "spin–orbit splittings at the band edges", "method": {"name": "r²SCAN with spin–orbit coupling", "program": "dft", "known_error": "In our tests on 11 semiconductors with no atom heavier than tellurium, r²SCAN's split-off energies were typically 5% under the measured ones (in Carrier and Wei, arXiv:cond-mat/0403409), while its gaps are usually too narrow, and its spin splittings have had only one test against measurement (Sakano et al., arXiv:1205.3005)."}, "notes": ["The bands, and so the gap, were made self-consistent with spin–orbit coupling, with no atom moved.", "The crystal has an inversion, which with time reversal keeps every level twofold, so no band's spins are split.", "Coordinates of k are in the reciprocal axes of the conventional cell."], "structure": {"cell": {"a": 7.549, "b": 7.334, "c": 11.596, "beta": 99.35}, "sites": [["Ba", "2e", 0.0016, 0.25, 0.0065], ["Ba", "2e", 0.4123, 0.25, 0.6478], ["Ba", "2e", 0.9084, 0.25, 0.6373], ["Si", "2e", 0.3229, 0.25, 0.2974], ["Si", "2e", 0.8261, 0.25, 0.2973], ["Si", "4f", 0.4773, 0.5786, 0.9098], ["P", "2e", 0.1035, 0.25, 0.4129], ["P", "2e", 0.6032, 0.25, 0.4133], ["P", "4f", 0.2025, 0.5021, 0.8177], ["P", "4f", 0.2938, 0.0023, 0.1823]], "relaxed_in": "r²SCAN", "starting_structure": "a measured one from the Crystallography Open Database"}, "values": {"r²SCAN_gap_without_the_coupling_eV": 0.69, "r²SCAN_gap_with_the_coupling_eV": 0.69, "valence_top_at": "zone-boundary point k = (0, 0, 0.5)", "conduction_bottom_at": "zone-boundary point k = (0, 0, 0.5)", "valence_spin_splitting_meV": 0, "valence_spin_splitting_coefficient_α_eV_Å": 0, "conduction_spin_splitting_meV": 0, "conduction_spin_splitting_coefficient_α_eV_Å": 0}, "ground_state": {"method": "r²SCAN", "program": "dft", "energy_above_hull_meV_per_atom": 0, "magnetic_order": "none"}, "notes_on_the_results": {"notes": ["Without the coupling, neither edge is a threefold level that lies clear of the other bands, so no split-off energy is given.", "The remaining notes are on the crystal's structure and ground state.", "At its size, the gap in r²SCAN is typically 20 to 40% too narrow, by our tests, and can be under half the real one."]}, "run_times": {"this_property": ["r²SCAN+SOC single point with band energies (26 atoms, 24 k-points, with a search for the band edges): 14 min on 16 vCPUs (AMD EPYC)."]}}